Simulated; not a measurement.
{"formula": "Co2FeSi", "space_group": "P4/mmm", "property": "Bader charges", "method": {"name": "r²SCAN, with Bader's analysis of the density", "program": "our DFT code", "known_error": "In our tests on over 100 crystals, our DFT code's and VASP's mean charges of an element differed by 0.01 e in the median, and by about 0.3 e at most, in perchlorates, where our DFT code's match a calculation with all the electrons."}, "notes": ["A Bader charge is not an oxidation state: in a salt it's usually smaller, and in an alloy it also counts how the atoms share the space.", "Our own script averages the atoms' charges, and gives any maximum of the density on a bond between two like atoms of a non-metal or metalloid to those atoms.", "Electrons between the atoms, as in an electride, count as an atom's unless the density has a maximum there.", "The remaining notes are on the crystal's structure and ground state.", "r²SCAN puts the magnetic metals Cr, Fe and Co too low in energy beside many of their compounds, so one that has been made can seem unstable, most of all where that element is among its competing phases.", "r²SCAN can give a metal moments that are too large, or that the real one lacks, and can choose the wrong order."], "structure": {"cell": {"a": 2.823, "c": 5.518}, "sites": [["Co", "2g", 0, 0, 0.2575], ["Fe", "1c", 0.5, 0.5, 0], ["Si", "1d", 0.5, 0.5, 0.5]], "relaxed_in": "r²SCAN", "starting_structure": "a calculated one from the Alexandria database"}, "values": {"mean_charges_e": {"Co": -0.35, "Fe": 0.39, "Si": 0.3}, "mean_basin_volumes_Å3": {"Co": 11.3, "Fe": 10.3, "Si": 11.0}}, "ground_state": {"method": "r²SCAN", "program": "our DFT code", "energy_above_hull_meV_per_atom": 114, "magnetic_order": "ferromagnetic"}, "notes_on_the_results": {"notes": ["The remaining notes are on the crystal's structure and ground state.", "The crystal lies 114 meV per atom above another structure of this formula, one from the Materials Project in space group Fm-3m."]}, "run_times": {"this_property": ["Our DFT code, r²SCAN single point with Bader charges (4 atoms, 4,624 k-points, spin-polarised): 56 s on 4 vCPUs (AMD EPYC)."]}}